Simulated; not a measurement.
{"material": "amorphous B₀.₅Ti₀.₅O₁.₅N₀.₁₇ on 4H-SiC", "family": "amorphous insulators on GaN and silicon carbide", "design": {"channel": "4H-SiC", "host": "B", "guest": "Ti", "share": 0.5, "nitrogen": 0.1}, "what": "one cell of amorphous B₀.₅Ti₀.₅O₁.₅N₀.₁₇", "formula": "Ti22B22N8O65", "method": "Quenched from the melt with the learned potential PET-MAD, which also gave the vibrations, and relaxed with its cell in r²SCAN (our DFT code). The gap with vibrations is from one snapshot, so its difference from the gap at rest is noisy. A gap is at Γ. It passes over one filled level for every 20 anions, and up to as many empty ones that are spread over fewer than ten atoms. The optical permittivity is from r²SCAN in VASP.", "check_against_measurements": {"summary": "Barriers for holes were compared with 18 photoemission values from three groups, mostly of simple oxides on GaN. A change of insulator within one group's values was 0.63 eV off, against 1.03 eV for predicting no change, but among the metal oxides alone it was hardly better than predicting no change. Barriers for electrons failed the same check (1.6 eV off, no better than no change), and oxynitrides, the interface's own dipole and the other properties are unchecked.", "properties": {"barrier for holes": {"bar": "missed, with an error in a change of 0.63 eV, where 0.5 was allowed and predicting no change gives 1.03", "least_change_taken_as_resolved": "0.65 eV"}}, "failed": {"barrier for electrons": "an error in a change of 1.63 eV, against a bar of 0.50 and 1.60 for predicting no change"}}, "known_limit": "Against 12 measured cases on GaN and SiC, ten of this method's conduction edges were within about 0.8 eV, as often high as low. MgO's was about 3 eV too low, and that of an oxide of Al and Ti 1.5 eV too high. So a change in the barrier for electrons between insulators was no better than predicting none.", "caveats": ["By our own rule, a cell is partly crystallised if its cations' strongest Bragg peak is over half a perfect crystal's. Glassy ones have 0.15 to 0.4 of it, and some lie between.", "The hybrid's gaps of these glasses can miss those of real films by about 2 eV either way. Silica's is 9.9 eV against a measured 8.9 (Afanas'ev and Stesmans, 2000), and MgO's barriers on GaN are 2.3 eV for holes and 0.1 for electrons, against a measured 1.2 and 2.8 (Supardan and colleagues, 2019)."], "quench_ps": 13.8, "partly_crystallised": false, "density_g_cm3": 2.497, "optical_permittivity_zz": 3.514, "gap_ev": {"r2scan": 2.946, "hse06": 4.039, "dielectric_dependent_pbe0": 5.122, "dielectric_dependent_pbe0_with_vibrations": 5.065}, "cations": {"B": {"anions_around": 2.955, "median_bond_angstrom": 1.377}, "Ti": {"anions_around": 5.091, "median_bond_angstrom": 1.908}}, "largest_force_left_ev_angstrom": 0.061, "structure_from_learned_potential": {"lattice_angstrom": [[11.757, 0.0, 0.0], [0.0, 11.757, 0.0], [0.0, 0.0, 11.757]], "sites_fractional": [["O", 0.3969, 0.4948, 0.9223], ["B", 0.8774, 0.8185, 0.1435], ["O", 0.7698, 0.8182, 0.1896], ["O", 0.198, 0.3609, 0.9468], ["B", 0.8059, 0.4806, 0.3111], ["O", 0.6981, 0.1813, 0.6351], ["Ti", 0.1149, 0.5623, 0.1623], ["Ti", 0.0241, 0.3152, 0.4204], ["Ti", 0.3566, 0.637, 0.9931], ["O", 0.9376, 0.1691, 0.3821], ["O", 0.8449, 0.6959, 0.7424], ["B", 0.2781, 0.7771, 0.6067], ["O", 0.0535, 0.4547, 0.489], ["Ti", 0.0404, 0.7922, 0.3448], ["O", 0.3137, 0.665, 0.5881], ["O", 0.4585, 0.788, 0.3537], ["B", 0.4133, 0.4237, 0.8265], ["Ti", 0.2404, 0.2195, 0.4737], ["N", 0.1588, 0.2749, 0.341], ["Ti", 0.3941, 0.9102, 0.4152], ["O", 0.1034, 0.0067, 0.5832], ["O", 0.1099, 0.17, 0.032], ["N", 0.4567, 0.0484, 0.0713], ["O", 0.1717, 0.8715, 0.3234], ["O", 0.7432, 0.3071, 0.7846], ["Ti", 0.7189, 0.6564, 0.4571], ["O", 0.2897, 0.1329, 0.9389], ["O", 0.8228, 0.5952, 0.335], ["Ti", 0.201, 0.0167, 0.2839], ["O", 0.2994, 0.8507, 0.5192], ["O", 0.4738, 0.8268, 0.7252], ["Ti", 0.0984, 0.1564, 0.6959], ["O", 0.5232, 0.5265, 0.1914], ["O", 0.61, 0.6218, 0.3342], ["O", 0.2726, 0.7137, 0.8884], ["O", 0.9384, 0.8808, 0.6646], ["O", 0.6686, 0.9549, 0.6954], ["B", 0.3605, 0.1273, 0.7062], ["Ti", 0.4589, 0.1508, 0.9402], ["O", 0.9372, 0.1316, 0.6516], ["O", 0.6745, 0.3804, 0.6106], ["Ti", 0.9814, 0.0681, 0.5116], ["B", 0.5699, 0.7887, 0.9603], ["Ti", 0.8945, 0.7418, 0.6027], ["O", 0.6509, 0.7557, 0.0362], ["B", 0.8417, 0.9063, 0.4732], ["B", 0.3834, 0.4511, 0.4772], ["Ti", 0.9649, 0.5642, 0.431], ["O", 0.318, 0.3667, 0.783], ["O", 0.0559, 0.0626, 0.2607], ["O", 0.0444, 0.6309, 0.2969], ["N", 0.089, 0.2209, 0.5337], ["B", 0.2157, 0.338, 0.8333], ["O", 0.6287, 0.61, 0.57], ["O", 0.0176, 0.7121, 0.4916], ["Ti", 0.7838, 0.0619, 0.6777], ["B", 0.6153, 0.5291, 0.2588], ["O", 0.2539, 0.065, 0.1261], ["O", 0.4187, 0.7089, 0.1115], ["O", 0.8153, 0.0113, 0.5189], ["O", 0.4249, 0.4949, 0.5813], ["B", 0.4843, 0.7265, 0.7767], ["B", 0.3981, 0.5993, 0.6244], ["O", 0.5145, 0.4122, 0.7784], ["B", 0.2818, 0.5453, 0.3216], ["B", 0.8122, 0.6091, 0.813], ["N", 0.2165, 0.8092, 0.7045], ["O", 0.8942, 0.4153, 0.3501], ["O", 0.8917, 0.8177, 0.0287], ["O", 0.3682, 0.9748, 0.2513], ["O", 0.4911, 0.9736, 0.5197], ["O", 0.262, 0.5411, 0.078], ["Ti", 0.7607, 0.2088, 0.9007], ["O", 0.7048, 0.4509, 0.2613], ["Ti", 0.6119, 0.5011, 0.6863], ["B", 0.7046, 0.2906, 0.6762], ["N", 0.0763, 0.7887, 0.8481], ["O", 0.3411, 0.3417, 0.4796], ["O", 0.9479, 0.9154, 0.4206], ["O", 0.2812, 0.3232, 0.1774], ["O", 0.0467, 0.4313, 0.1223], ["B", 0.2155, 0.1252, 0.0236], ["N", 0.7839, 0.8004, 0.4945], ["B", 0.678, 0.8316, 0.1216], ["B", 0.2164, 0.351, 0.2676], ["O", 0.8779, 0.594, 0.9074], ["B", 0.1918, 0.7629, 0.8165], ["N", 0.4506, 0.0911, 0.7631], ["B", 0.3679, 0.0285, 0.1483], ["O", 0.9666, 0.8238, 0.2157], ["O", 0.6114, 0.9257, 0.1405], ["O", 0.5342, 0.8992, 0.9559], ["O", 0.1976, 0.4667, 0.2925], ["Ti", 0.0805, 0.9069, 0.7246], ["O", 0.9482, 0.2211, 0.191], ["O", 0.5195, 0.7094, 0.8889], ["Ti", 0.5222, 0.9657, 0.6726], ["O", 0.8102, 0.0837, 0.8302], ["O", 0.2731, 0.6471, 0.2677], ["O", 0.1005, 0.0421, 0.7991], ["O", 0.2751, 0.1567, 0.6459], ["Ti", 0.3196, 0.3891, 0.0388], ["O", 0.27, 0.0742, 0.4114], ["O", 0.4323, 0.2923, 0.9954], ["B", 0.5375, 0.9592, 0.0579], ["O", 0.7156, 0.5489, 0.7889], ["O", 0.849, 0.5896, 0.5404], ["B", 0.979, 0.1485, 0.2734], ["O", 0.0653, 0.66, 0.0579], ["O", 0.1309, 0.2869, 0.7737], ["O", 0.4643, 0.6251, 0.7203], ["Ti", 0.0082, 0.2844, 0.0629], ["O", 0.8827, 0.2725, 0.9802], ["Ti", 0.9744, 0.7142, 0.9468], ["Ti", 0.4423, 0.6528, 0.2693], ["O", 0.6163, 0.1654, 0.9419], ["N", 0.3819, 0.5265, 0.3821]]}, "structure_after_r2scan": {"lattice_angstrom": [[11.733, -0.43, -0.434], [-0.43, 12.026, -0.189], [-0.434, -0.189, 11.547]], "sites_fractional": [["O", 0.4135, 0.5004, 0.9432], ["B", 0.9076, 0.8591, 0.1406], ["O", 0.8181, 0.9125, 0.1828], ["O", 0.2306, 0.3555, 0.9711], ["B", 0.7828, 0.4579, 0.2979], ["O", 0.7264, 0.1984, 0.5964], ["Ti", 0.1164, 0.5595, 0.1607], ["Ti", 0.0032, 0.307, 0.4148], ["Ti", 0.3496, 0.6268, 0.0029], ["O", 0.932, 0.1447, 0.3677], ["O", 0.8268, 0.7046, 0.7277], ["B", 0.2706, 0.7445, 0.6169], ["O", 0.0385, 0.4489, 0.4832], ["Ti", 0.0484, 0.7804, 0.3539], ["O", 0.3, 0.6352, 0.6332], ["O", 0.4662, 0.7868, 0.3599], ["B", 0.422, 0.4309, 0.8439], ["Ti", 0.2245, 0.2351, 0.4725], ["N", 0.1351, 0.2884, 0.339], ["Ti", 0.3536, 0.8714, 0.4079], ["O", 0.11, 0.0124, 0.5773], ["O", 0.1101, 0.1711, 0.0278], ["N", 0.4497, 0.0469, 0.084], ["O", 0.1801, 0.8776, 0.3453], ["O", 0.7065, 0.2898, 0.7778], ["Ti", 0.7143, 0.6358, 0.4435], ["O", 0.289, 0.1357, 0.9448], ["O", 0.8088, 0.5718, 0.3195], ["Ti", 0.1925, 0.0184, 0.2782], ["O", 0.2864, 0.7806, 0.508], ["O", 0.4763, 0.8327, 0.7315], ["Ti", 0.1027, 0.1581, 0.6992], ["O", 0.4835, 0.4756, 0.1795], ["O", 0.5953, 0.5967, 0.3086], ["O", 0.282, 0.7066, 0.8883], ["O", 0.9593, 0.8676, 0.657], ["O", 0.6363, 0.9841, 0.6479], ["B", 0.3549, 0.1377, 0.7062], ["Ti", 0.4543, 0.15, 0.9544], ["O", 0.9413, 0.1141, 0.6505], ["O", 0.6489, 0.3743, 0.6034], ["Ti", 0.9822, 0.0582, 0.5051], ["B", 0.5962, 0.8167, 0.9691], ["Ti", 0.8947, 0.7324, 0.5958], ["O", 0.6875, 0.8103, 0.0477], ["B", 0.8438, 0.8884, 0.4619], ["B", 0.3816, 0.4608, 0.4819], ["Ti", 0.9564, 0.553, 0.4191], ["O", 0.3269, 0.3655, 0.7986], ["O", 0.0453, 0.0488, 0.243], ["O", 0.0412, 0.6225, 0.2962], ["N", 0.0769, 0.2248, 0.5339], ["B", 0.2303, 0.3344, 0.856], ["O", 0.6296, 0.5944, 0.5554], ["O", 0.018, 0.7024, 0.4911], ["Ti", 0.7756, 0.07, 0.6492], ["B", 0.5849, 0.4948, 0.2422], ["O", 0.2505, 0.0702, 0.1284], ["O", 0.4369, 0.6985, 0.1218], ["O", 0.8162, 0.9905, 0.5066], ["O", 0.4279, 0.4956, 0.5945], ["B", 0.5123, 0.7405, 0.7798], ["B", 0.4023, 0.5944, 0.6449], ["O", 0.5202, 0.4307, 0.7937], ["B", 0.2792, 0.5573, 0.3317], ["B", 0.8155, 0.6222, 0.8058], ["N", 0.2239, 0.8056, 0.7053], ["O", 0.8707, 0.3964, 0.3361], ["O", 0.927, 0.8537, 0.0268], ["O", 0.3504, 0.9633, 0.2514], ["O", 0.4209, 0.9664, 0.5198], ["O", 0.2596, 0.5385, 0.0857], ["Ti", 0.7462, 0.1987, 0.8918], ["O", 0.6737, 0.4244, 0.2508], ["Ti", 0.6084, 0.4973, 0.6836], ["B", 0.6935, 0.2882, 0.659], ["N", 0.0993, 0.802, 0.8579], ["O", 0.3343, 0.3541, 0.4716], ["O", 0.9511, 0.9003, 0.4185], ["O", 0.2838, 0.3305, 0.2024], ["O", 0.0438, 0.4269, 0.1126], ["B", 0.2136, 0.1296, 0.0256], ["N", 0.7841, 0.7822, 0.4798], ["B", 0.7123, 0.8974, 0.1281], ["B", 0.2088, 0.361, 0.2779], ["O", 0.8911, 0.6265, 0.901], ["B", 0.2057, 0.7653, 0.8209], ["N", 0.439, 0.0926, 0.7662], ["B", 0.3594, 0.025, 0.1535], ["O", 0.9775, 0.8083, 0.218], ["O", 0.6311, 0.9688, 0.1529], ["O", 0.5284, 0.9039, 0.9752], ["O", 0.1932, 0.4749, 0.2984], ["Ti", 0.0993, 0.9062, 0.7236], ["O", 0.9454, 0.2067, 0.1793], ["O", 0.5728, 0.7348, 0.8846], ["Ti", 0.4913, 0.9695, 0.6679], ["O", 0.7873, 0.0832, 0.8077], ["O", 0.2706, 0.655, 0.2751], ["O", 0.1187, 0.0443, 0.796], ["O", 0.2726, 0.1759, 0.6445], ["Ti", 0.3593, 0.3911, 0.0795], ["O", 0.2522, 0.1039, 0.3962], ["O", 0.4466, 0.2888, 0.02], ["B", 0.5393, 0.9737, 0.074], ["O", 0.7297, 0.5404, 0.7832], ["O", 0.8471, 0.5801, 0.5304], ["B", 0.9725, 0.1315, 0.2596], ["O", 0.0833, 0.6689, 0.0646], ["O", 0.1367, 0.2823, 0.7924], ["O", 0.4919, 0.6379, 0.721], ["Ti", 0.0089, 0.2763, 0.0592], ["O", 0.8832, 0.2643, 0.9639], ["Ti", 0.9974, 0.7393, 0.958], ["Ti", 0.4435, 0.6576, 0.278], ["O", 0.6144, 0.1522, 0.9557], ["N", 0.3816, 0.5434, 0.396]]}, "run_times": ["r²SCAN and HSE06 on the channel's crystal in our DFT code (8 atoms): 8 s on 16 vCPUs (Intel Xeon).", "melt, quench and vibrations of the glass with PET-MAD, 6 runs (117 atoms): 2,244 to 2,780 s each on 4 vCPUs (AMD EPYC).", "r²SCAN relaxation of the glass in our DFT code, 6 runs (117 atoms): 202 to 978 s each on 16 vCPUs (AMD EPYC, Intel Xeon).", "levels of the glass in our DFT code, once with HSE06 and twice with dielectric-dependent PBE0, 6 runs (117 atoms): 269 to 354 s each on 16 vCPUs (AMD EPYC).", "melt and quench of the insulator on the channel with PET-MAD, 10 runs (286 atoms): 1,189 to 1,949 s each on 16 vCPUs (AMD EPYC).", "r²SCAN relaxation of the stack in our DFT code, 10 runs (382 atoms): 259 to 404 s each on 16 vCPUs (AMD EPYC, Intel Xeon)."]}